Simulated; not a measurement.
{"formula": "Ca2Rh3PtSb4", "space_group": "P-4m2", "property": "Mössbauer parameters", "of": {"nucleus": "121Sb"}, "method": {"name": "r²SCAN", "program": "dft", "known_error": "In our tests its isomer shifts missed 16 measured ones by 0.5 mm/s on average, and its quadrupole couplings missed 83 measured ones of various elements, three of them Sb's, by 10% in the median."}, "notes": ["The parameters are for atoms at rest. Velocities are for the γ ray of 37.13 keV. The coupling is eQVzz, for the ground level's tabulated quadrupole moment Q of −543 mb (Stone, IAEA, INDC(NDS)-0833, 2021). A site's number counts its element's sites in the structure's order.", "The isomer shift is against InSb, from the density at the nucleus by a straight line that is fitted to the measured shifts of 16 sites. In our tests that line put InSb itself at +0.47 mm/s, and not at zero. How well it ranks similar crystals hasn't been tested.", "Spin–orbit coupling is left out, which can move the gradients at and beside Pt and Sb. In our tests it moved some heavy elements' by next to nothing, and Bi's in Bi₂Se₃ by over half."], "values": {"sites": {"Sb1": {"isomer_shift_mm_per_s": 1.47, "quadrupole_coupling_mm_per_s": 6.86, "Vzz_1e21_V_per_m2": -15.7, "asymmetry": 0, "Vzz_axis": "along c"}, "Sb2": {"isomer_shift_mm_per_s": 1.48, "quadrupole_coupling_mm_per_s": 7.11, "Vzz_1e21_V_per_m2": -16.2, "asymmetry": 0, "Vzz_axis": "along c"}, "Sb3": {"isomer_shift_mm_per_s": 1.84, "quadrupole_coupling_mm_per_s": -2.48, "Vzz_1e21_V_per_m2": 5.66, "asymmetry": 0.38, "Vzz_axis": "at right angles to c"}}, "mean_isomer_shift_mm_per_s": 1.66}, "structure": {"cell": {"a": 4.559, "c": 10.405}, "sites": [["Ca", "2g", 0, 0.5, 0.2455], ["Rh", "1a", 0, 0, 0], ["Rh", "2g", 0, 0.5, 0.6224], ["Pt", "1b", 0.5, 0.5, 0], ["Sb", "1c", 0.5, 0.5, 0.5], ["Sb", "1d", 0, 0, 0.5], ["Sb", "2g", 0, 0.5, 0.8691]], "relaxed_in": "r²SCAN", "starting_structure": "a calculated one from the Alexandria database"}, "ground_state": {"method": "r²SCAN", "program": "dft", "energy_above_hull_meV_per_atom": 87, "magnetic_order": "none"}, "notes_on_the_results": {"notes": ["By Löwdin's projections, Sb1's valence shell holds 1.55 s and 3.41 p electrons, of which the p orbital along the axis of Vzz holds 1.30 electrons, and the two across it 1.06 each on average; Sb2's valence shell holds 1.55 s and 3.42 p electrons, of which the p orbital along the axis of Vzz holds 1.30 electrons, and the two across it 1.06 each on average; Sb3's valence shell holds 1.55 s and 3.51 p electrons, of which the p orbital along the axis of Vzz holds 1.18 electrons, and the two across it 1.16 each on average. These counts move charge from anions to cations, so they compare only between sites with like neighbours, and to about 0.03 electron. In our tests such counts followed large changes of a gradient, but not always those of about 10%. In a few test crystals an s electron was worth about −19 mm/s of shift, and a p electron +1."]}, "run_times": {"this_property": ["r²SCAN single point with electric field gradients (10 atoms, 1,800 k-points): 37 s on 16 vCPUs (Intel Xeon).", "r²SCAN single point with electric field gradients (10 atoms, 864 k-points): 56 s on 4 vCPUs (AMD EPYC).", "r²SCAN single point (10 atoms, 432 k-points): 48 s on 4 vCPUs (AMD EPYC).", "Together these used 17 vCPU-minutes."]}}